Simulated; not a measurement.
{"formula": "SnBi", "space_group": "C2/m", "property": "Mössbauer parameters", "of": {"nucleus": "119Sn"}, "method": {"name": "r²SCAN+rVV10", "program": "dft", "known_error": "In our tests its isomer shifts missed 27 measured ones by 0.12 mm/s on average, and its splittings were typically a quarter off, and too large for tin(II)."}, "notes": ["The parameters are for atoms at rest. Velocities are for the γ ray of 23.87 keV. The splitting has the sign of eQVzz, for the excited level's tabulated quadrupole moment Q of −132 mb (Stone, IAEA, INDC(NDS)-0833, 2021).", "The isomer shift is against CaSnO₃ or SnO₂, from the density at the nucleus by a straight line that is fitted to the measured shifts of 27 sites. How well it ranks similar crystals hasn't been tested.", "Spin–orbit coupling is left out, which can move the gradients at and beside Sn and Bi. In our tests it moved some heavy elements' by next to nothing, and Bi's in Bi₂Se₃ by over half."], "caution": "The crystal's structure or ground state is in some doubt; see the notes after the results.", "values": {"sites": {"Sn": {"isomer_shift_mm_per_s": 2.63, "quadrupole_splitting_mm_per_s": -0.19, "Vzz_1e21_V_per_m2": 2.22, "asymmetry": 0.56, "Vzz_axis": "at 90° to its shortest bond (to Sn)"}}}, "structure": {"cell": {"a": 12.649, "b": 6.127, "c": 3.229, "beta": 103.63}, "sites": [["Sn", "4i", 0.115, 0, 0.418], ["Bi", "4i", 0.3687, 0, 0.7752]], "relaxed_in": "r²SCAN+rVV10", "starting_structure": "a calculated one from the Alexandria database"}, "ground_state": {"method": "r²SCAN+rVV10", "program": "dft", "energy_above_hull_meV_per_atom": 90, "magnetic_order": "none"}, "notes_on_the_results": {"notes": ["At Sn, a coarser mesh of k-points changes the quadrupole splitting by 0.01 mm/s.", "By Löwdin's projections, Sn's valence shell holds 1.62 s and 2.39 p electrons, of which the p orbital along the axis of Vzz holds 0.79 electrons, and the two across it 0.80 each on average. These counts move charge from anions to cations, so they compare only between sites with like neighbours, and to about 0.03 electron. In our tests an imbalance of under 0.2 electron followed the gradient poorly. In a few test crystals an s electron was worth about +3.6 mm/s of shift, and a p electron −0.4.", "The remaining notes are on the crystal's structure and ground state.", "The crystal's relaxation began in space group P-1 with 4 atoms in the primitive cell, and ended within 0.03 Å of the higher symmetry of space group C2/m.", "Another structure of this formula, one built by analogy in space group Fm-3m, lies 22 meV per atom below the crystal."]}, "run_times": {"this_property": ["r²SCAN+rVV10 single point with electric field gradients, 2 runs (4 atoms): 26 s (3,528 k-points) and 61 s (8,960 k-points) on 16 vCPUs (Intel Xeon).", "r²SCAN+rVV10 single point (4 atoms, 1,980 k-points): 47 s on 16 vCPUs (Intel Xeon).", "Together these used 36 vCPU-minutes."]}}